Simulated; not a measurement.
{"film": "amorphous In–Ga–Zn oxide (In:Ga:Zn = 3:2:1)", "defect": "one added H", "method": "Plane-wave PAW DFT in VASP 6.6.1, with the potentials In_d, Ga_d_GW, Zn, O and H, at 450 eV, in a periodic amorphous cell of about 72 metal atoms, made self-consistent at the one k-point (¼, ¼, ¼). Each run begins with a rough one in PBEsol, which in a charged cell gives a BRMIX warning, as it starts from neutral atoms. Every run is a single point at a structure that r²SCAN relaxed in our DFT code, in a cell that a learned potential had quenched. A defect's structure is a minimum from a search about one site. It needn't be the lowest there, nor its charge the stable one. The cell has one defect for about 100 O, and a uniform background cancels any charge. Its O are matched to the perfect film's by the least movement, which also names any vacant site, and a distance from the defect is from the nearest of that site and its H. r²SCAN and LAK are meta-GGAs, and HSE06 is a screened hybrid. A hyperfine coupling, as ESR or ENDOR sees it, is between the cell's one unpaired electron and a nucleus, with the atoms at rest, scalar relativity and no spin–orbit coupling. It has an isotropic (Fermi contact) part and a dipolar one, and its principal values include both. The core's polarisation is included for O, and left out for the metals. The nuclear g-factors are 5.586 for ¹H, −0.758 for ¹⁷O, 1.231 for ¹¹⁵In, 1.344 for ⁶⁹Ga and 0.350 for ⁶⁷Zn, from PySCF's table. An atom's spin is that within its own sphere, so the atoms' spins add up to less than one, and H's small sphere holds only about 37% of a neutral H atom's. The spread is the share of the atoms over which the spin lies, by the participation ratio of their spins' sizes. The pattern's standard deviation is that in field of all the ESR lines together, resolved splittings included, from the couplings of all the cell's In, Ga and H, taken as those isotopes, over all directions, at a g of 2 and in a much greater field. It isn't one line's width, and where one nucleus gives most of it, ESR may see separate lines. In, Ga and Zn count as bonded to O within 2.65, 2.35 and 2.5 Å, and to H within 2.45, 2.2 and 2.25, and H to O within 1.3.", "film's_making": "The film is modelled by 8 cubic, periodic and stoichiometric cells of 174 atoms, with no surface and no hydrogen of their own. A learned potential cooled each from a melt, at 10 K/ps from 1,900 to 700 K, at no pressure. r²SCAN relaxed the cells to zero pressure, though a cube keeps a shear stress of about 1 GPa, and aged them: it put a vacancy (neutral, and +2) or a proton at each O, or a hydride beside each metal atom, relaxed, undid that and relaxed again, and kept any form that was over 0.04 eV lower with no O–O or metal–metal bond. A wider search can still find lower ones. A sputtered or ALD film isn't made so, and its structure may differ.", "known_errors": "Such a form is almost never the stable one, and many sites have none. Of about 2,100, 99% lay over the mean of the two neighbouring charges in HSE06, and a neutral H atom by 1.7 to 3.2 eV. In eight small radicals in r²SCAN, each element's largest principal values were on average within 3% of those of PySCF with all electrons. In another, whose spin lies in a p orbital of O, r²SCAN's isotropic part there was 50% too large, and HSE06's 4%. At a Zn with spin in its d shell, the core's term that is left out can exceed the isotropic coupling. In six defects' cells in r²SCAN, four k-points moved the largest isotropic coupling by at most 3%, though in three the gap closed, so a larger cell, which wasn't tried, might not hold the electron so. LAK's and HSE06's values are at r²SCAN's structure, and would differ at their own. No second code has repeated a film.", "lab_check": "Against the largest principal values at ten nuclei, of interstitial Zn in ZnSe, H in CaF₂, muonium in MgO and the radicals ZnH, GaO and InO, HSE06's median miss was 5%, with eight within 30%, which passes our bars of 15% and three quarters. r²SCAN's was 5%, and LAK's 6%. But the only Ga and In among them, in GaO and InO, were 46 and 68% too small in HSE06, 30 and 44% in r²SCAN, and 10 and 12% in LAK. We found no measured coupling of a vacancy, or in a film.", "series": "Hyperfine couplings: added H atoms in amorphous In–Ga–Zn oxide (In:Ga:Zn = 3:2:1)", "cell": {"name": "cell 5, site 109", "atoms_with_no_defect": "In36 Ga24 Zn12 O102", "side_Å": 12.98, "film's_density_g/cm³": 6.15}, "charge": "0", "hydrogen_is": "H on metal", "electrons": "one fewer than O²⁻, OH⁻, H⁻ and H₂ need, as with a neutral H atom or a hole on O", "spin's_spread": {"r²SCAN": 0.029, "LAK": 0.029, "HSE06": 0.027}, "atom_with_the_most_spin_in_its_sphere": {"r²SCAN": "H 174", "LAK": "H 174", "HSE06": "H 174"}, "nuclei,_which_are_any_H_and_the_atoms_with_the_most_spin_or_contact_density": [{"nucleus": "¹H of atom 174", "neighbours_(and_how_many_O_each_metal_has)": "Ga at 1.91 Å (4 O), In at 2.43 Å (4 O); nearest O at 2.13 and 2.41 Å", "spin_in_s,_p_and_d": {"r²SCAN": "0.272 0.002 0.000", "LAK": "0.273 0.001 0.000", "HSE06": "0.281 0.001 0.000"}, "isotropic_coupling_MHz": {"HSE06": 1071}, "principal_values_MHz": {"HSE06": [1065, 1070, 1077]}}, {"nucleus": "¹⁷O of atom 106", "neighbours_(and_how_many_O_each_metal_has)": "Ga at 1.88 Å (4 O), In at 2.30 Å (6 O), In at 2.36 Å (6 O), In at 2.54 Å (6 O); H at 2.13 Å", "from_the_defect_Å": 2.13, "moved_from_there_Å": 0.08, "spin_in_s,_p_and_d": {"r²SCAN": "0.005 0.160 0.000", "LAK": "0.006 0.180 0.000", "HSE06": "0.005 0.161 0.000"}, "isotropic_coupling_MHz": {"HSE06": -33}, "principal_values_MHz": {"HSE06": [-1, -2, -95]}}, {"nucleus": "¹⁷O of atom 124", "neighbours_(and_how_many_O_each_metal_has)": "In at 2.07 Å (4 O), In at 2.11 Å (5 O), In at 2.26 Å (6 O)", "from_the_defect_Å": 2.43, "in_the_perfect_film": "In at 2.05 Å (4 O), In at 2.11 Å (6 O), In at 2.28 Å (6 O)", "moved_from_there_Å": 0.08, "spin_in_s,_p_and_d": {"r²SCAN": "0.002 0.059 0.000", "LAK": "0.003 0.062 0.000", "HSE06": "0.003 0.058 0.000"}, "isotropic_coupling_MHz": {"HSE06": -18.3}, "principal_values_MHz": {"HSE06": [-6.3, -6.8, -41.7]}}, {"nucleus": "¹¹⁵In of atom 7", "neighbours": "O at 2.10, 2.11, 2.12, 2.14 and 2.23 Å; nearest metal Ga at 3.05 Å", "from_the_defect_Å": 2.47, "in_the_perfect_film": "O at 2.11, 2.11, 2.14, 2.17, 2.22 and 2.44 Å; nearest metal Ga at 2.92 Å", "moved_from_there_Å": 0.15, "spin_in_s,_p_and_d": {"r²SCAN": "-0.005 -0.004 0.001", "LAK": "-0.005 -0.005 0.001", "HSE06": "-0.005 -0.004 0.001"}, "isotropic_coupling_MHz": {"HSE06": -133}, "principal_values_MHz": {"HSE06": [-131, -133, -135]}}, {"nucleus": "¹¹⁵In of atom 26", "neighbours": "O at 2.04, 2.07, 2.14 and 2.14 Å; H at 2.43 Å; nearest metal Ga at 3.25 Å", "from_the_defect_Å": 2.43, "in_the_perfect_film": "O at 2.04, 2.05, 2.13 and 2.13 Å; nearest metal Ga at 3.27 Å", "moved_from_there_Å": 0.03, "spin_in_s,_p_and_d": {"r²SCAN": "-0.005 -0.005 0.002", "LAK": "-0.005 -0.005 0.002", "HSE06": "-0.005 -0.005 0.002"}, "isotropic_coupling_MHz": {"HSE06": -129}, "principal_values_MHz": {"HSE06": [-128, -130, -131]}}, {"nucleus": "¹¹⁵In of atom 15", "neighbours": "O at 2.13, 2.16, 2.20, 2.21, 2.23 and 2.36 Å; nearest metal Ga at 3.16 Å", "from_the_defect_Å": 2.63, "in_the_perfect_film": "O at 2.13, 2.13, 2.19, 2.24, 2.28 and 2.29 Å; nearest metal Ga at 3.02 Å", "moved_from_there_Å": 0.1, "spin_in_s,_p_and_d": {"r²SCAN": "-0.002 -0.003 -0.001", "LAK": "-0.002 -0.003 -0.001", "HSE06": "-0.002 -0.003 -0.001"}, "isotropic_coupling_MHz": {"HSE06": -48.9}, "principal_values_MHz": {"HSE06": [-46.7, -48.4, -51.7]}}, {"nucleus": "⁶⁹Ga of atom 39", "neighbours": "O at 1.84, 1.86, 1.88 and 1.91 Å; H at 1.91 Å; nearest metal Zn at 2.87 Å", "from_the_defect_Å": 1.91, "in_the_perfect_film": "O at 1.84, 1.84, 1.85 and 1.88 Å; nearest metal Zn at 2.81 Å", "moved_from_there_Å": 0.05, "spin_in_s,_p_and_d": {"r²SCAN": "-0.011 -0.008 0.020", "LAK": "-0.011 -0.010 0.020", "HSE06": "-0.011 -0.007 0.020"}, "isotropic_coupling_MHz": {"HSE06": -213}, "principal_values_MHz": {"HSE06": [-193, -222, -224]}}], "ESR_pattern's_standard_deviation_mT": {"whole": {"r²SCAN": 29.0, "LAK": 28.0, "HSE06": 29.1}, "without_the_nucleus_that_adds_most": {"r²SCAN": 22.0, "LAK": 20.9, "HSE06": 22.0}}, "run_times": ["r²SCAN single point with spin, and hyperfine couplings, in VASP (175 atoms): 2,239 s on 16 vCPUs (AMD EPYC).", "LAK single point with spin, and hyperfine couplings, in VASP (175 atoms): 2,052 s on 16 vCPUs (Intel Xeon).", "HSE06 single point with spin, and hyperfine couplings, in VASP (175 atoms): 3,749 s on 32 vCPUs (Intel Xeon)."]}